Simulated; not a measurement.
{"formula": "TaMn2B4", "space_group": "Immm", "property": "phonon-limited electrical resistivity", "method": {"name": "Harmonic phonons and their coupling to each spin's electrons by linear response in PBEsol, without spin–orbit coupling, and then the Boltzmann equation with the spins held in the ground state's order, whose result our own script scales to the converged plasma energies", "program": "dft", "known_error": "It leaves out magnons and disorder of the spins, and in our tests it gave 0.24 to 0.79 times the measured resistivities of seven magnets that are ordered at 300 K, and Fe's current a polarisation of 21%, against 77% measured in a film (arXiv:2412.20531)."}, "notes": ["The mesh of phonons stands for a supercell 13 Å wide.", "The resistivity that is given without an axis is the inverse of the conductivity's mean over directions, any mean free path is a mean too, and each plasma energy a root mean square.", "Magnons and disorder of the spins are left out. They add to the resistivity and mix the two spins' currents, the more so the nearer the ordering temperature is, which isn't calculated here. Spin–orbit coupling, which mixes the spins, is left out too, and may matter with Ta.", "A magnet's phonons are interpolated plainly, with no correction from the mesh for the Fermi surface, which can put λ a fifth or more off.", "These numbers are for spins that are held in order, which can itself make directions differ. If the real crystal orders only below 300 K, or not at all, then at 300 K its current isn't polarised, and any disordered moments may scatter more than the phonons do.", "It's in PBEsol since we don't run r²SCAN's linear response on magnets.", "The remaining notes are on the crystal's structure and ground state.", "r²SCAN can give a metal moments that are too large, or that the real one lacks, and can choose the wrong order."], "caution": "Some of these results are doubtful; see the notes after them.", "structure": {"cell": {"a": 3.022, "b": 3.158, "c": 12.926}, "sites": [["Ta", "2a", 0, 0, 0], ["Mn", "4j", 0.5, 0, 0.1877], ["B", "4i", 0, 0, 0.4289], ["B", "4j", 0.5, 0, 0.3549]], "relaxed_in": "r²SCAN", "starting_structure": "a calculated one from the Materials Project"}, "values": {"resistivity_300K_microohm_cm": 12, "resistivity_by_axis_300K_microohm_cm": {"a": 11, "c": 16}, "current_weighted_mean_free_path_300K_nm": 14, "currents_spin_polarisation_towards_the_majority_percent": 40, "largest_size_of_that_polarisation_along_any_direction_percent": 57, "carriers_by_spin": {"majority": {"plasma_energy_eV": 3.1, "states_at_fermi_level_per_eV_per_atom": 0.14, "electron_phonon_coupling_lambda": 0.18, "transport_electron_phonon_coupling": 0.19}, "minority": {"plasma_energy_eV": 3.0, "states_at_fermi_level_per_eV_per_atom": 0.21, "electron_phonon_coupling_lambda": 0.41, "transport_electron_phonon_coupling": 0.4}}}, "ground_state": {"method": "r²SCAN", "program": "dft", "energy_above_hull_meV_per_atom": 0, "magnetic_order": "ferromagnetic"}, "notes_on_the_results": {"notes": ["The values aren't for the structure given, but for the one to which it relaxes again in PBEsol, where its volume is 2.6% smaller. The moments within its atoms' spheres are 26% below the ground state's, and its net moment is 3.72 μB per formula unit, against the ground state's 4.64.", "The current is shared between the spins by Ziman's formula, as if only phonons scattered, and no collision flipped a spin. Its polarisation is then +40% in the mean over directions, and runs from +20% to +57% with the direction.", "Any mean free path isn't scaled to the converged plasma energies, and its convergence wasn't checked. With an eighth of the points on the mesh for the Fermi surface, the resistivity differs by up to 1%. For any spin that carries much of the current, the full mesh's density of states is within 3% of the converged one. The phonons' own mesh wasn't refined. The phonons were calculated directly at none of the wavevectors that would double the primitive cell, so an instability there could be missed."]}, "run_times": {"this_property": ["PBEsol single point, 2 runs (7 atoms, spin-polarised): 9 s (144 k-points) and 15 s (1,600 k-points) on 4 vCPUs.", "PBEsol relaxation (7 atoms, 576 k-points, spin-polarised, 7 steps): 16 s on 4 vCPUs (Intel Xeon 6975P-C).", "PBEsol DFPT electron–phonon coupling with its ground state and Boltzmann resistivity (7 atoms, 675 k-points, 25-point q-mesh, 12,800-point fine k- and q-mesh, spin-polarised): 31 min on 60 vCPUs (AMD EPYC).", "Together these used 31 vCPU-hours."]}}